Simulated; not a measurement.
{"property": "capture of carriers at a defect's level", "host": "monoclinic HfO₂", "formula": "HfO2", "space_group": "P2_1/c", "defect": "S on a site of O next to an interstitial O", "symbol": "S_O–O_i", "level": "(-1/-2)", "lies_on": "site 2 of O's 2 kinds (3 Hf at a mean 2.08 Å in the crystal)", "series": ["Capture at the levels of S_O–O_i in monoclinic HfO₂", "Capture at the (-1/-2) level of S_O in monoclinic HfO₂, alone and with a neighbouring defect", "Capture at the (-1/-2) level of O_i in monoclinic HfO₂, alone and with a neighbouring defect"], "method": "Every value is calculated by DFT, and not measured, in our plane-wave PAW DFT code. Each is under its method's name: the screened hybrid HSE06; DD-r²SCAN, which is r²SCAN with a share of 1/ε∞ = 0.22 of unscreened exact exchange; the middle-range hybrid HISS; or plain r²SCAN, whose gap is too narrow. The cell has 144 sites, on r²SCAN's lattice, with one mean-value k-point and smooth cutoffs centred on 510 eV (HSE06 and HISS) and 540 eV (DD-r²SCAN and r²SCAN). Each charge's start came from a search of many sites, shapes and spins in r²SCAN and HSE06, on an earlier build. HSE06 relaxed those starts. To find two states that a downhill path joins, one charge's structure is then given the other charge and relaxed. Each method relaxed both states at those spins, and followed each along the line through the minima, with closed shells kept unpolarised. Lower electronic states were searched for at both minima's structures, and not at the other points. The points take a looser SCF tolerance than the default, which moved a test's energy by under 0.2 meV. Where the carrier leaves its orbital on the defect, the difference of the two curves is extended as a straight line. Levels have Kumagai and Oba's correction (Phys. Rev. B 89, 195205), and count from that method's own band edges. The ions beyond the cell are added, as a second vibration that a point charge displaces, to the relaxation energies, Huang–Rhys factors, light, barriers and cross-sections. Cross-sections follow Alkauskas, Yan and Van de Walle (Phys. Rev. B 90, 075202), on each method's anharmonic curves. All take HSE06's electron–phonon coupling with the bands within 26 meV of the edge, uncorrected for the cell's charge, and a point charge's Sommerfeld factor at HSE06's harmonic mean mass. That analysis is by our own code. There is no spin–orbit coupling, dispersion term, vibrational entropy or narrowing of the gap by vibrations.", "lab_check": {"result": "This kind missed most of the marks that were set before it was compared with measurements. Only its levels passed. The figures are HSE06's, mostly for Si, Ge and GaN, and no gate oxide or silicon nitride was checked.", "levels": "Passed in HSE06 and DD-r²SCAN, and missed in the other two. 55 of 57 were found, and missed by 0.13 eV on average (10% of the gap), and by up to 0.67. DD-r²SCAN's missed by 0.13, HISS's by 0.18 and r²SCAN's by 0.28. Differences within a host missed by 0.14 eV, which is 90% of their mean size, though those over 0.2 eV had the right sign in 93% of pairs. The only three in oxides (Ga₂O₃ and ZnO) were all about 0.4 eV too shallow (34 to 71% of their depth). HSE06's gaps of GaN and AlN are 8% too narrow, and the other hybrids' 5 to 16% too wide. Oxides' gaps may be further off.", "relaxation_energies": "Missed. 20 were too large by 0.17 eV on average (53% of the measured mean), as an offset and not a factor, and the other hybrids' were larger still. In GaN about 0.07 eV of that comes from how the measured ones are defined. Changes within a host were good to 28%, and those over 0.1 eV had the right sign in 96% of pairs. Ten phonon energies were 37% too low, largely as they leave out the ions beyond the cell.", "light": "Missed. All 16 energies were too low, by 0.45 eV on average (17%; DD-r²SCAN's missed by 12% and HISS's by 11%) and by up to 1.3 in ZnO, though changes over 0.2 eV within a host all had the right sign. Ten widths in GaN were within 11% on average, but their order was unreliable.", "cross_sections": "Missed badly. 30 of 44 got a value. The 16 that release under three times their relaxation energy were off by a median factor of 10, and by up to 10⁵. The other 14 were off by a median factor of about 6,000, and by up to 10¹⁰ or more, nearly all too low, as were all 7 at attractive centres.", "barriers": "Missed. The cross-sections' own had a value for only 11, which missed by 0.02 eV on average, or as much as their size. Of the 16 classical barriers on the curves, 8 were under 0.1 eV, and the rest were 0.12 to 2.3 eV. So a high barrier or a small cross-section here doesn't show that the real capture is slow."}, "known_error": "A random sample, of 69 levels of 25 defects, was repeated in HSE06 in a cell about twice as large, at one k-point. In gaps over 2 eV the levels moved by 0.3% of the gap on average, the relaxation energies by 1.5% of their mean and the barriers by 5% of theirs. In narrower gaps those were 1.3%, 7% and 27%, the last mostly in a few cases. Cross-sections typically moved under twofold, but at worst by over 10⁵ (in Ge). By the later, fuller set of those repeats, about one in nine distances between the minima, and one in seven Huang–Rhys factors, moved by 10% or more. Searching 26 crossings in all coordinates changed their barriers by about 20% of their mean, and lowered 5 by over 0.1 eV. In a small cell, VASP's HSE06 repeated 172 sums of the two relaxation energies to 0.3% of their mean in the wider gaps, and to 0.5% in the narrower. In one more it ended in another electronic state, and was 55% higher. A barrier that rests on an extended curve is rough. Searching 61 defects again, with three times the random moves, found a lower state at 7 of their 183 stable charges (4%).", "definitions": "Q is the mass-weighted distance along the straight line from the higher charge's minimum (x = 0) to the lower's (x = 1). A charge's relaxation energy is its energy at the other's structure above its own minimum. Its phonon energy is from the cell's curvature along Q about that minimum, and its Huang–Rhys factor counts the phonons in its relaxation. A barrier on the curves is the least classical energy at which the two states meet, with the carrier at its band's edge. Tunnelling or a crossing off the line can make a real activation energy far lower, and a repulsive centre's field adds to it. Marcus's is (released − λ)²/4λ, for the mean relaxation energy λ, where the two are within twofold. A capture is inverted if it releases more than the final charge's relaxation energy. Light's energies are vertical ones, between the level and that band's edge. They're given where they lie in the gap and both charges keep the carrier on the defect, and don't show that it glows. A width is at half height, for a Gaussian. It takes one vibration along the line for all those in the cell, and so is narrower than they would give wherever soft and stiff ones both take part. A cross-section is for direct capture by many phonons alone, into one final structure, and is the coefficient over √(3kT/m), with the density-of-states mass. It leaves out capture through excited or hydrogen-like states, other vibrations, Auger capture and light, so a real one can be far larger. The carrier is taken to be in its band, though many oxides trap holes by themselves. A host's atom between the sites, with an empty site beside it, has sometimes just swung aside by about 1 Å, with its bonds whole. A small v is a vacancy.", "notes_with_values_in_HSE06_unless_they_name_another_method": ["In this host HSE06 traps a hole with no defect, about 0.11 eV from its band's edge. So a defect binds one only by as much as its level is deeper than that.", "Some of these results are doubtful; see the notes after them."], "band_gap_eV": {"HSE06": 5.72, "DD-r²SCAN": 6.58, "HISS": 6.58, "r²SCAN": 4.59}, "level_above_valence_band_eV": {"HSE06": 2.67, "DD-r²SCAN": 3.08, "HISS": 3.19, "r²SCAN": 1.9}, "distance_between_the_minima_u½Å": {"HSE06": 8.23, "DD-r²SCAN": 8.21, "HISS": 8.09, "r²SCAN": 8.29}, "longest_move_of_an_atom_Å": {"HSE06": 0.9, "DD-r²SCAN": 0.89, "HISS": 0.89, "r²SCAN": 0.9}, "part_of_each_relaxation_energy_from_ions_beyond_the_cell_eV": 0.28, "states": [{"charge": -1, "net_spin_μB": 1, "structure_in_HSE06": "One S lies between the sites, with 5 O at 2.13 to 2.70 Å and 4 Hf at 2.42 to 2.81 Å.", "relaxation_energy_eV": {"HSE06": 1.4, "DD-r²SCAN": 1.43, "HISS": 1.51, "r²SCAN": 1.18}, "phonon_energy_meV": {"HSE06": 20, "DD-r²SCAN": 20, "HISS": 21, "r²SCAN": 19}, "Huang_Rhys_factor": {"HSE06": 58.0, "DD-r²SCAN": 60.0, "HISS": 62.0, "r²SCAN": 51.0}}, {"charge": -2, "net_spin_μB": 0, "structure_in_HSE06": "One S lies between the sites, with 4 Hf at 2.41 to 2.69 Å and 8 O at 2.60 to 2.94 Å. One O lies between the sites, with 3 Hf at 2.09 to 2.18 Å, 4 O at 2.35 to 2.62 Å and 1 S at 2.70 Å. A 3-fold site of O is empty, 1.10 Å from the S and 1.64 Å from the O. Those two atoms are 2.70 Å apart. Only an atom's twelve nearest neighbours are counted, and others may be as near as the last.", "relaxation_energy_eV": {"HSE06": 1.82, "DD-r²SCAN": 1.95, "HISS": 2.0, "r²SCAN": 1.74}, "phonon_energy_meV": {"HSE06": 22, "DD-r²SCAN": 22, "HISS": 23, "r²SCAN": 21}, "Huang_Rhys_factor": {"HSE06": 74.0, "DD-r²SCAN": 78.0, "HISS": 79.0, "r²SCAN": 71.0}}], "electron_capture": {"reaction": "S_O–O_i(-1) + e⁻ → S_O–O_i(-2)", "centre": "repulsive", "energy_released_eV": {"HSE06": 3.05, "DD-r²SCAN": 3.5, "HISS": 3.39, "r²SCAN": 2.68}, "Marcus's_barrier_eV": {"HSE06": 0.32, "DD-r²SCAN": 0.49, "HISS": 0.38, "r²SCAN": 0.26}, "emitted_light_eV": {"HSE06": 1.23, "DD-r²SCAN": 1.55, "HISS": 1.39, "r²SCAN": 0.95}, "its_width_at_0_K_eV": {"HSE06": 0.44, "DD-r²SCAN": 0.45, "HISS": 0.45, "r²SCAN": 0.43}, "absorbed_light_that_frees_the_carrier_eV": {"HSE06": 4.45, "DD-r²SCAN": 4.92, "HISS": 4.89, "r²SCAN": 3.87}, "doubts_on_the_cross_section": "With the coupling at S_O–O_i(-1) instead, HSE06 gives 1.5e-23 cm².", "direct_multiphonon_cross_section_at_300_K_cm²": {"HSE06": 5e-21, "DD-r²SCAN": 2.8e-23, "HISS": 7.1e-22, "r²SCAN": 2.6e-19}, "its_range_among_the_hybrids_in_decades": 2.3, "in_HSE06": {"coupling_eV_per_u½Å": 0.017, "coupling_taken_at": "S_O–O_i(-2)", "Sommerfeld_factor_at_300_K": 0.009, "coefficient_at_300_K_cm³_per_s": 4.7e-14, "cross_section_cm²": {"150 K": 2.6e-22, "450 K": 4.3e-20}, "its_activation_energy_near_300_K_eV": 0.13}}, "hole_capture": {"reaction": "S_O–O_i(-2) + h⁺ → S_O–O_i(-1)", "centre": "attractive", "energy_released_eV": {"HSE06": 2.67, "DD-r²SCAN": 3.08, "HISS": 3.19, "r²SCAN": 1.9}, "barrier_rests_on_an_extended_curve_in": "r²SCAN", "Marcus's_barrier_eV": {"HSE06": 0.17, "DD-r²SCAN": 0.29, "HISS": 0.29, "r²SCAN": 0.03}, "emitted_light_eV": {"HSE06": 1.27, "DD-r²SCAN": 1.66, "HISS": 1.68, "r²SCAN": 0.72}, "its_width_at_0_K_eV": {"HSE06": 0.39, "DD-r²SCAN": 0.39, "HISS": 0.39, "r²SCAN": 0.39}, "absorbed_light_that_frees_the_carrier_eV": {"HSE06": 4.49, "DD-r²SCAN": 5.03, "HISS": 5.19, "r²SCAN": 3.64}, "doubts_on_the_cross_section": "With the coupling at S_O–O_i(-2) instead, HSE06 gives 4.6e-21 cm². An attractive centre often captures much faster through its hydrogen-like states.", "direct_multiphonon_cross_section_at_300_K_cm²": {"HSE06": 6.7e-20, "DD-r²SCAN": 2.4e-23, "HISS": 1.5e-23, "r²SCAN": 8.4e-16}, "its_range_among_the_hybrids_in_decades": 3.6, "in_HSE06": {"coupling_eV_per_u½Å": 0.0052, "coupling_taken_at": "S_O–O_i(-1)", "Sommerfeld_factor_at_300_K": 30.0, "coefficient_at_300_K_cm³_per_s": 4.4e-13, "cross_section_cm²": {"150 K": 5.6e-20, "450 K": 1.6e-19}, "its_activation_energy_near_300_K_eV": 0.03}}, "agreement_between_methods": {"the_level_lies": {"in the gap's lower half": "HSE06, DD-r²SCAN, HISS and r²SCAN"}, "the_lower_barrier_on_the_curves_is": {"the electron's": "HSE06, DD-r²SCAN and HISS", "the hole's": "r²SCAN"}, "the_electron's_capture_is": {"inverted": "HSE06, DD-r²SCAN, HISS and r²SCAN"}, "the_hole's_capture_is": {"inverted": "HSE06, DD-r²SCAN, HISS and r²SCAN"}, "range_of_λ_among_the_hybrids_as_percent_of_its_mean": 8}, "atoms_in_HSE06": {"orbital_that_takes_the_carrier": "By Löwdin's projections at x = 0.5 and one k-point, which can make like atoms differ, it has 38% on S1 (mostly p) and 31% on O1 (mostly p), and 2% on the half of the atoms that is furthest from the defect.", "bonds_and_near_distances_that_change_most_Å_from_-1_to_-2": ["Hf1–O1 2.364 → 3.324", "Hf5–O1 2.909 → 2.113", "O6–Hf6 3.496 → 2.910", "S1–O1 2.13 → 2.70", "Hf5–O8 2.168 → 2.558", "Hf5–O7 2.276 → 2.452", "Hf4–S1 2.972 → 3.143"], "columns": "atom | place at x = 0, in Å from the defect's middle | move to x = 1, in Å | moments at x = 0 and 1, in μB | Bader charges likewise", "nearest_atoms": ["S1 | 0.00 0.00 0.00 | 0.10 0.18 -0.08 | 0.36 0.00 | -0.78 -1.16", "O1 | 0.81 1.45 -1.33 | -0.22 0.57 -0.65 | 0.37 0.00 | -1.14 -1.35", "Hf1 | 2.31 -0.26 -0.68 | 0.10 -0.12 0.10 | 0.02 0.00 | 2.68 2.67", "Hf2 | -0.70 2.40 -0.15 | 0.05 0.06 -0.10 | 0.04 0.00 | 2.70 2.67", "O2 | 1.29 -2.14 -0.06 | 0.00 0.02 0.05 | 0.02 0.00 | -1.35 -1.35", "O3 | -1.88 -1.37 1.03 | 0.01 0.00 -0.01 | 0.05 0.00 | -1.39 -1.41", "Hf3 | -1.10 0.17 2.38 | 0.02 0.01 -0.05 | 0.03 0.00 | 2.73 2.73", "O4 | -1.43 -1.51 -1.69 | 0.03 0.04 0.02 | 0.00 0.00 | -1.41 -1.41", "Hf4 | -0.64 -2.89 -0.23 | 0.00 0.03 0.01 | 0.02 0.00 | 2.75 2.77", "O6 | 0.99 1.53 -3.73 | 0.17 -0.43 -0.34 | 0.02 0.00 | -1.33 -1.34", "Hf5 | 2.60 2.70 -3.26 | -0.31 -0.15 0.12 | 0.01 0.00 | 2.78 2.76", "O7 | 3.75 3.77 -1.61 | -0.01 -0.02 0.03 | 0.00 0.00 | -1.41 -1.41", "Hf6 | 3.06 -0.28 -5.88 | -0.04 0.05 0.02 | 0.00 0.00 | 2.77 2.78", "O8 | 4.18 3.84 -4.22 | 0.02 0.01 -0.02 | 0.00 0.00 | -1.41 -1.41"]}, "curves_in_HSE06": {"columns": "x | Q in u½Å | the cell's energy in eV above its own minimum, of S_O–O_i(-1) | of S_O–O_i(-2). Brackets mark a point that the curve leaves out, as one charge's electrons are changing their state there or before it, and a dash one that wasn't obtained.", "points": ["-0.63 | -5.19 | 2.649 | 5.542", "-0.50 | -4.11 | 1.445 | 4.129", "-0.36 | -2.96 | 0.641 | 3.054", "-0.24 | -1.95 | 0.242 | 2.381", "0.00 | 0.00 | 0.000 | 1.538", "0.12 | 1.03 | 0.042 | 1.240", "0.25 | 2.06 | 0.143 | 0.994", "0.38 | 3.09 | 0.272 | 0.773", "0.50 | 4.11 | 0.413 | 0.563", "0.62 | 5.14 | 0.561 | 0.364", "0.75 | 6.17 | 0.724 | 0.185", "0.88 | 7.20 | 0.910 | 0.053", "1.00 | 8.23 | 1.115 | 0.000", "1.21 | 9.96 | 1.579 | 0.203", "1.35 | 11.12 | (2.133) | 0.631", "1.50 | 12.38 | (3.044) | 1.418", "1.66 | 13.67 | – | 2.603"]}, "host_crystal": {"primitive_cell_Å": ["5.1136 0.0000 -0.0068", "0.0000 5.1816 0.0000", "-0.8647 0.0000 5.2237"], "supercell_matrix": [[-1, 2, -1], [1, 2, 1], [2, -1, -1]], "nearest_image_Å": 12.4, "means_over_directions_in_r²SCAN": {"optical_permittivity": 4.55, "static_permittivity": 17.6, "mean_longitudinal_optical_phonon_meV": 83}, "masses_of_one_band_and_valley_in_HSE06": {"electron": {"density_of_states": 1.6, "harmonic_mean": 1.3}, "hole": {"density_of_states": 3.1, "harmonic_mean": 2.7}}}, "notes_on_the_results": {"notes_with_values_in_HSE06_unless_they_name_another_method": ["In S_O–O_i(-1), S has left its site.", "S_O–O_i(-1) is never the lowest charge if another defect of the same atoms counts at 0 (a negative U), by at least 0.54 eV: 0 and -2 are equal at 3.21 eV from the valence band's edge.", "In S_O–O_i(-2), S has left its site.", "In HSE06, DD-r²SCAN, HISS and r²SCAN an atom moves by over 0.6 Å, so one straight vibration describes the change only roughly."]}, "run_times": ["HSE06 relaxation and search for lower electronic states in our DFT code, 3 runs (145 atoms): 31 to 43 s each on one H100.", "HSE06 in our DFT code: both charges' relaxations, the points of both curves, and the searches for lower electronic states (145 atoms): 340 s on one H100.", "HSE06 relaxation of the perfect supercell, and band edges in the primitive cell, in our DFT code (144 atoms): 19 s on one H200.", "HSE06 electron–phonon couplings with the band edges in our DFT code (145 atoms): 159 s on one H100.", "DD-r²SCAN in our DFT code: both charges' relaxations, the points of both curves, and the searches for lower electronic states (145 atoms): 374 s on one H100.", "DD-r²SCAN relaxation of the perfect supercell, and band edges in the primitive cell, in our DFT code (144 atoms): 17 s on one H200.", "HISS in our DFT code: both charges' relaxations, the points of both curves, and the searches for lower electronic states (145 atoms): 370 s on one H100.", "HISS relaxation of the perfect supercell, and band edges in the primitive cell, in our DFT code (144 atoms): 49 s on one H200.", "r²SCAN in our DFT code: both charges' relaxations, the points of both curves, and the searches for lower electronic states (145 atoms): 1,613 s on 32 vCPUs (AMD EPYC 9755).", "r²SCAN relaxation of the perfect supercell, and band edges in the primitive cell, in our DFT code (144 atoms): 20 s on 32 vCPUs (AMD EPYC)."]}